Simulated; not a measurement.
{"formula": "Sr4Ca4Mn7TiO24", "space_group": "Cm", "property": "effective masses", "method": {"name": "r²SCAN+U without spin–orbit coupling or phonons, as the bare bands' conductivity masses, averaged over each edge's carriers at 300 K", "program": "The DFT code and BoltzTraP2 26.3.1", "known_error": "We have no test on magnets, whose masses depend strongly on the functional and the U."}, "notes": ["A carrier's mass is the harmonic mean over directions.", "The distance to the next band is the least at one k-point, among the states within 0.1 eV of the edge.", "A density-of-states mass is that of one band with both spins which would hold as many carriers.", "The moments are held in their order, which a real crystal may have lost at 300 K. Another order, even of nearly the same energy, can halve or double a heavy mass.", "Values are capped at 50 mₑ. A heavier mass is only rough, and the interpolation's noise can make it far too light.", "These masses can depend strongly on the U, and with the same U two codes differed by a quarter in one of our tests. Real carriers in such a crystal may hop as small polarons, which are left out.", "Coordinates of k are in the reciprocal axes of the conventional cell.", "The remaining notes are on the crystal's structure and ground state.", "In our tests on oxides, the gap in r²SCAN with a U missed measured ones by 0.5 eV on average, and was about as often too wide as too narrow.", "r²SCAN+U can choose the wrong magnetic order, or give one to a crystal that really has none."], "caution": "Some of these results are doubtful; see the notes after them.", "structure": {"cell": {"a": 10.749, "b": 10.666, "c": 7.522, "beta": 90.02}, "sites": [["Sr", "2a", 0, 0, 0], ["Sr", "2a", 0.5016, 0, 0.4972], ["Sr", "4b", 0.2523, 0.2518, 0], ["Ca", "2a", 0.0018, 0, 0.4973], ["Ca", "2a", 0.4974, 0, 0.9998], ["Ca", "4b", 0.249, 0.2534, 0.4977], ["Mn", "2a", 0.2514, 0, 0.2506], ["Mn", "2a", 0.7512, 0, 0.251], ["Mn", "2a", 0.7513, 0, 0.7467], ["Mn", "4b", 0.0008, 0.25, 0.2509], ["Mn", "4b", 0.5008, 0.25, 0.7466], ["Ti", "2a", 0.2512, 0, 0.7459], ["O", "2a", 0.2734, 0, 0.4945], ["O", "2a", 0.2294, 0, 0.0032], ["O", "2a", 0.7205, 0, -0.0009], ["O", "2a", 0.781, 0, 0.4987], ["O", "4b", 0.0238, 0.2513, -0.0005], ["O", "4b", 0.1265, 0.1253, 0.2842], ["O", "4b", 0.1242, 0.1271, 0.7182], ["O", "4b", 0.1298, 0.372, 0.7173], ["O", "4b", 0.13, 0.3719, 0.2798], ["O", "4b", 0.38, 0.1222, 0.2208], ["O", "4b", 0.3765, 0.3754, 0.7718], ["O", "4b", 0.3767, 0.3754, 0.2267], ["O", "4b", 0.3812, 0.1245, 0.7728], ["O", "4b", 0.4692, 0.251, 0.4983]], "relaxed_in": "r²SCAN+U (U = 1.7 eV on Mn and 1.4 eV on Ti)", "starting_structure": "a calculated one from the Alexandria database"}, "values": {"electron_mass_mₑ": 0.5, "electron_masses_by_direction_mₑ": {"along c": 0.36, "along a": 0.61, "along b": 0.62}, "electron_density_of_states_mass_mₑ": 1.7, "effective_density_of_conduction_states_at_300_K_per_cm3": 5.7e+19, "conduction_bottom_at": "Γ", "distance_to_the_next_conduction_band_of_its_spin_eV": 0.0, "distance_to_the_conduction_bottom_of_the_other_spin_eV": 0.0, "hole_mass_mₑ": 1.7, "hole_masses_by_direction_mₑ": {"along b": 1.1, "along a": 1.2, "along c": "over 50"}, "hole_density_of_states_mass_mₑ": 2.4, "effective_density_of_valence_states_at_300_K_per_cm3": 9.3e+19, "valence_top_at": "zone-boundary point k = (0, 0, 0.5)", "distance_to_the_next_valence_band_of_its_spin_eV": 0.02, "distance_to_the_valence_top_of_the_other_spin_eV": 0.05}, "ground_state": {"method": "r²SCAN+U", "program": "dft", "energy_above_hull_meV_per_atom": 38, "magnetic_order": "ferrimagnetic", "kind_of_order_is_decided_in_this_method": false}, "notes_on_the_results": {"notes": ["The valence band comes within 0.02 eV of its top at Γ too.", "Holes, whose edge lies at the zone-boundary point k = (0, 0, 0.5): 1.10 mₑ along b, 1.20 along a and over 140 along c, with a harmonic mean of 1.71. Their band comes within 0.02 eV of that edge at Γ, where the gap counts as direct. Their density-of-states mass, that of one band with both spins which would hold as many carriers as all their valleys do, is 2.40 mₑ. At the edge's own wavevector, the next band of its spin lies 0.07 eV lower. Among the states within 0.1 eV of the edge, that vertical distance falls to about 0.02 eV. The other spin's edge lies about 0.05 eV lower.", "The gap of these bands, 1.04 eV, is well under HSE06's, 2.07, but HSE06 can overstate the gaps of such compounds, so either may be the nearer.", "The remaining notes are on the crystal's structure and ground state.", "The crystal's relaxation moved far from the starting structure.", "The magnetic order is undecided, since the lowest states are too close to rank with confidence.", "In rougher runs, whose k-points may differ, another magnetic order lies only 1.3 meV per Mn above the one that is given, and has a gap in r²SCAN+U that is about 0.3 eV narrower."]}, "run_times": {"this_property": ["r²SCAN+U single point with band energies, 8 runs (40 atoms, 96 k-points, spin-polarised): from 4.2 min (bands at 44 k-points) to 13 min (bands at 261 k-points) on 16 vCPUs (Intel Xeon), summing to 73 min.", "BoltzTraP2, band interpolation and Boltzmann transport (40 atoms, 30 bands, 801 irreducible k-points): 43 s on 4 vCPUs (AMD EPYC).", "Together these used 20 vCPU-hours."]}}